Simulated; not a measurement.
{"formula": "Mg17PdGa11", "space_group": "Cm", "property": "Bader charges", "method": {"name": "r²SCAN, with Bader's analysis of the density", "program": "our DFT code", "known_error": "In our tests on over 100 crystals, our DFT code's and VASP's mean charges of an element differed by 0.01 e in the median, and by about 0.3 e at most, in perchlorates, where our DFT code's match a calculation with all the electrons."}, "notes": ["Sites are numbered by element in the order of the structure's list, and are given only where an element's atoms differ by 0.05 e or more.", "A Bader charge is not an oxidation state: in a salt it's usually smaller, and in an alloy it also counts how the atoms share the space.", "Our own script averages the atoms' charges, and gives any maximum of the density on a bond between two like atoms of a non-metal or metalloid to those atoms.", "Electrons between the atoms, as in an electride, count as an atom's unless the density has a maximum there."], "structure": {"cell": {"a": 10.355, "b": 14.537, "c": 8.921, "beta": 125.11}, "sites": [["Mg", "2a", 0, 0, 0], ["Mg", "2a", 0.0023, 0, 0.35], ["Mg", "2a", 0.3159, 0, 0.0479], ["Mg", "2a", 0.3465, 0, 0.683], ["Mg", "2a", 0.6187, 0, 0.6391], ["Mg", "4b", 0.0166, 0.3037, 0.6598], ["Mg", "4b", 0.047, 0.3605, 0.3467], ["Mg", "4b", 0.2012, 0.1976, 0.0318], ["Mg", "4b", 0.334, 0.334, 0.3505], ["Mg", "4b", 0.3458, 0.3451, 0.7316], ["Mg", "4b", 0.4482, 0.1582, 0.9479], ["Pd", "2a", 0.8149, 0, 0.5222], ["Ga", "2a", 0.6324, 0, 0.1698], ["Ga", "4b", 0.094, 0.0924, 0.7119], ["Ga", "4b", 0.1889, 0.1846, 0.5364], ["Ga", "4b", 0.2272, 0.4058, 0.9786], ["Ga", "4b", 0.2808, 0.09, 0.3426], ["Ga", "4b", 0.4982, 0.3158, 0.1573]], "relaxed_in": "r²SCAN", "starting_structure": "a calculated one from the Open Quantum Materials Database"}, "values": {"mean_charges_e": {"Mg": 1.39, "Pd": -3.14, "Ga": -1.87}, "charges_of_unlike_sites_e": {"Mg1": 1.39, "Mg2": 1.51, "Mg3": 1.37, "Mg4": 1.28, "Mg5": 1.39, "Mg6": 1.38, "Mg7": 1.44, "Mg8": 1.39, "Mg9": 1.37, "Mg10": 1.41, "Mg11": 1.39, "Ga1": -1.89, "Ga2": -1.85, "Ga3": -1.94, "Ga4": -1.89, "Ga5": -1.82, "Ga6": -1.82}, "mean_basin_volumes_Å3": {"Mg": 8.1, "Pd": 40.8, "Ga": 33.7}}, "ground_state": {"method": "r²SCAN", "program": "our DFT code", "energy_above_hull_meV_per_atom": 45, "magnetic_order": "none"}, "run_times": {"this_property": ["Our DFT code, r²SCAN single point with Bader charges (29 atoms, 180 k-points): 2.3 min on 16 vCPUs (Intel Xeon)."]}}